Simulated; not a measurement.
{"formula": "Mn22AlC6", "space_group": "Fm-3m", "property": "plasma frequency and Fermi velocity", "method": {"name": "r²SCAN", "program": "The DFT code and BoltzTraP2 26.3.1", "known_error": "In our tests on 28 metals, its plasma frequencies missed the measured ones by 13% in the median and were mostly too high, most of all in the magnets Fe and FeSn, at 1.7 and 2.6 times the measured."}, "notes": ["BoltzTraP2 interpolated the bands from 294 irreducible k-points. The sums over the Fermi surface are at 300 K, without spin–orbit coupling, averaged over magnetic domains. The plasma frequency is Drude's, unscreened. All electrons are taken to have one mean free path λ, which isn't calculated. Correlations that make electrons heavier are left out.", "These are the figures of the magnetic order that is given, and can change much with that order.", "The remaining notes are on the crystal's structure and ground state.", "r²SCAN can give a metal moments that are too large, or that the real one lacks, and can choose the wrong order.", "r²SCAN's large moments on Mn made several metals' volumes over 5% too large in our tests."], "caution": "The crystal's structure or ground state is in some doubt; see the notes after the results.", "values": {"plasma_frequency_eV": 0.96, "rms_fermi_velocity_1e5_m_per_s": 0.75, "resistivity_times_mean_free_path_1e-16_ohm_m2": 45.3}, "structure": {"cell": {"a": 10.709}, "sites": [["Mn", "8c", 0.25, 0.25, 0.25], ["Mn", "32f", 0.3829, 0.3829, 0.3829], ["Mn", "48h", 0, 0.1698, 0.1698], ["Al", "4a", 0, 0, 0], ["C", "24e", 0.2854, 0, 0]], "relaxed_in": "r²SCAN", "starting_structure": "a calculated one from the Alexandria database"}, "ground_state": {"method": "r²SCAN", "program": "dft", "energy_above_hull_meV_per_atom": 88, "magnetic_order": "antiferromagnetic"}, "notes_on_the_results": {"notes": ["On their own k-mesh, these sums have 0.66 states per eV and atom at the Fermi level.", "The remaining notes are on the crystal's structure and ground state.", "In its magnetic order, a distortion strains the crystal by up to 1.8% and shifts atoms by up to 0.07 Å, which is averaged out in the structure that is given."]}, "run_times": {"this_property": ["r²SCAN single point with band energies, 7 runs (29 atoms, 324 k-points, spin-polarised): from 2.4 min (bands at 40 k-points) to 5.1 min (bands at 160 k-points) on 16 vCPUs (Intel Xeon), summing to 28 min.", "BoltzTraP2, band interpolation and Boltzmann transport, 3 runs (29 atoms, 20 bands): from 6 s (40 irreducible k-points) to 8 s (294 irreducible k-points) on 4 vCPUs (AMD EPYC), summing to 20 s.", "Together these used 7.5 vCPU-hours."]}}